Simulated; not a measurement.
{"formula": "C6H3O2NCl2", "space_group": "P-1", "property": "orbital make-up of the electronic states", "method": {"name": "r²SCAN+rVV10, with Löwdin's projections of the states", "program": "our DFT code", "known_error": "In our tests on 61 crystals, our DFT code and VASP agreed within 0.05 eV on a centre and 1 point on a share nine times in ten, but another choice of orbitals often changes a share by 10 to 60% of itself, and typically moves a centre by 0.1 eV, or by 0.3 for an early metal's d and 0.7 for a metal's p."}, "notes": ["Our DFT code projects the states on free atoms' orbitals, made orthogonal by Löwdin's method, and our own script averages over energy, so counts and shares are approximate.", "A shell's centre is the mean energy of the middle 80% of its filled states, over all its element's atoms, and its marks are the means around their 10% and 90% points. Its count includes its share of the bonds, so a formally empty shell has one too.", "What a shell has below the lowest energy that is counted, as in the 2s bands of N, O and F, is left out, so its count can be short.", "Energies are from the valence-band top, and states are counted down to −12 eV. A shell may have gaps between its marks, so its centre is a mean and needn't be a level. Weight in a distant band can pull a mark far out, and the centre too.", "The shares of the highest filled and the lowest empty state are means over any states that are degenerate with them. Those within 0.3 eV can differ, since a flatter band nearby can outweigh that state.", "The rest of the states lies in shells that aren't named, such as most elements' outer s, or in no orbital, as between the atoms.", "The remaining notes are on the crystal's structure and ground state.", "Another structure of this formula may hold other molecules, as an isomer does, and then isn't a form of the same compound.", "In a crystal of molecules, the gap in r²SCAN+rVV10 was typically 35 to 45% narrower than by G₀W₀ in our tests."], "values": {"filled_shells": {"C 2p": {"electrons_per_atom": 2.6, "centre_eV": -4.75, "lower_mark_eV": -9.1, "upper_mark_eV": -0.9}, "H 1s": {"electrons_per_atom": 0.7, "centre_eV": -5.6, "lower_mark_eV": -9.5, "upper_mark_eV": -3.7}, "O 2p": {"electrons_per_atom": 4.3, "centre_eV": -3.56, "lower_mark_eV": -8.3, "upper_mark_eV": -1.1}, "N 2p": {"electrons_per_atom": 1.8, "centre_eV": -7.83, "lower_mark_eV": -8.6, "upper_mark_eV": -6.3}, "Cl 3p": {"electrons_per_atom": 5.0, "centre_eV": -2.88, "lower_mark_eV": -6.3, "upper_mark_eV": -1.0}}, "shares_within_0.3_eV_of_the_valence_band_top_percent": {"C 2p": 58, "Cl 3p": 39, "O 2p": 1, "the rest": 1}, "shares_within_0.3_eV_of_the_conduction_band_bottom_percent": {"O 2p": 44, "N 2p": 27, "C 2p": 24, "Cl 3p": 1, "the rest": 3}, "shares_of_the_highest_filled_state_percent": {"C 2p": 59, "Cl 3p": 38, "O 2p": 2, "the rest": 1}, "shares_of_the_lowest_empty_state_percent": {"O 2p": 43, "N 2p": 27, "C 2p": 25, "Cl 3p": 1, "the rest": 3}}, "structure": {"cell": {"a": 7.087, "b": 7.193, "c": 8.155, "alpha": 71.31, "beta": 70.85, "gamma": 64.14}, "sites": [["C", "2i", 0.061, 0.2397, 0.1057], ["C", "2i", 0.0948, 0.7313, 0.1282], ["C", "2i", 0.102, 0.2503, 0.7536], ["C", "2i", 0.114, 0.734, 0.9534], ["C", "2i", 0.2563, 0.2206, 0.9859], ["C", "2i", 0.28, 0.2277, 0.8078], ["H", "2i", 0.0455, 0.2333, 0.2439], ["H", "2i", 0.2287, 0.7136, 0.1757], ["H", "2i", 0.3931, 0.2007, 0.0308], ["O", "2i", 0.0035, 0.1697, 0.5517], ["O", "2i", 0.2236, 0.3357, 0.4498], ["N", "2i", 0.1119, 0.2513, 0.5717], ["Cl", "2i", 0.3592, 0.7052, 0.8054], ["Cl", "2i", 0.4706, 0.8074, 0.3305]], "relaxed_in": "r²SCAN+rVV10", "starting_structure": "a measured one from the Crystallography Open Database"}, "ground_state": {"method": "r²SCAN+rVV10", "program": "our DFT code", "energy_above_hull_meV_per_atom": 467, "magnetic_order": "none"}, "notes_on_the_results": {"notes": ["The remaining notes are on the crystal's structure and ground state.", "Another structure of this formula, a measured one (COD 4512760) in space group C2/c, lies 220 meV per atom below the crystal."]}, "run_times": {"this_property": ["Our DFT code, r²SCAN+rVV10 single point with density of states (28 atoms, 4×4×4 k-mesh, 648-point k-mesh for the density of states): 74 s on 16 vCPUs (Intel Xeon)."]}}